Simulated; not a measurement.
{"formula": "KGd2CuSe4", "space_group": "Cmcm", "property": "Bader charges", "method": {"name": "r²SCAN+rVV10, with Bader's analysis of the density", "program": "our DFT code", "known_error": "In our tests on over 100 crystals, our DFT code's and VASP's mean charges of an element differed by 0.01 e in the median, and by about 0.3 e at most, in perchlorates, where our DFT code's match a calculation with all the electrons."}, "notes": ["Sites are numbered by element in the order of the structure's list, and are given only where an element's atoms differ by 0.05 e or more.", "A Bader charge is not an oxidation state: in a salt it's usually smaller, and in an alloy it also counts how the atoms share the space.", "Our own script averages the atoms' charges, and gives any maximum of the density on a bond between two like atoms of a non-metal or metalloid to those atoms.", "The remaining notes are on the crystal's structure and ground state.", "r²SCAN+rVV10 can choose the wrong magnetic order, or give one to a crystal that really has none."], "caution": "The crystal's structure or ground state is in some doubt; see the notes after the results.", "values": {"mean_charges_e": {"K": 0.81, "Gd": 1.84, "Cu": 0.33, "Se": -1.21}, "charges_of_unlike_sites_e": {"Se1": -1.32, "Se2": -1.1, "Se3": -1.21}, "mean_basin_volumes_Å3": {"K": 20.4, "Gd": 17.4, "Cu": 14.7, "Se": 34.0}}, "structure": {"cell": {"a": 4.115, "b": 13.994, "c": 14.285}, "sites": [["K", "4c", 0, 0.1108, 0.25], ["Gd", "8f", 0, 0.3652, 0.0639], ["Cu", "4c", 0, 0.8402, 0.25], ["Se", "4a", 0, 0, 0], ["Se", "4c", 0, 0.4357, 0.25], ["Se", "8f", 0, 0.2664, 0.6143]], "relaxed_in": "r²SCAN+rVV10", "starting_structure": "a calculated one from the Materials Project"}, "ground_state": {"method": "r²SCAN+rVV10", "program": "our DFT code", "energy_above_hull_meV_per_atom": 0, "magnetic_order": "antiferromagnetic"}, "notes_on_the_results": {"notes": ["The remaining notes are on the crystal's structure and ground state.", "At its size, the gap in r²SCAN+rVV10 is typically 20 to 40% too narrow, by our tests, and can be under half the real one."]}, "run_times": {"this_property": ["Our DFT code, r²SCAN+rVV10 single point with Bader charges (16 atoms, 96 k-points, spin-polarised): 2.2 min on 16 vCPUs (AMD EPYC)."]}}